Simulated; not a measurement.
{"formula": "TmPdGa", "space_group": "Pnma", "property": "Bader charges", "method": {"name": "r²SCAN, with Bader's analysis of the density", "program": "our DFT code", "known_error": "In our tests on ten compounds of lanthanides with 4f in the core, our DFT code's charge on the lanthanide was 0.03 to 0.08 e higher than VASP's, and no other element's differed by more."}, "notes": ["A Bader charge is not an oxidation state: in a salt it's usually smaller, and in an alloy it also counts how the atoms share the space.", "Our own script averages the atoms' charges, and gives any maximum of the density on a bond between two like atoms of a non-metal or metalloid to those atoms.", "Electrons between the atoms, as in an electride, count as an atom's unless the density has a maximum there.", "The remaining notes are on the crystal's structure and ground state.", "Tm is calculated as trivalent, with its 4f electrons held in the core, so their moment and levels are left out. Its PAW file is pslibrary's, regenerated with an added f projector that was set by agreement with VASP."], "caution": "The crystal's structure or ground state is in some doubt; see the notes after the results.", "values": {"mean_charges_e": {"Tm": 1.62, "Pd": -1.37, "Ga": -0.25}, "mean_basin_volumes_Å3": {"Tm": 15.6, "Pd": 23.3, "Ga": 17.7}}, "structure": {"cell": {"a": 6.791, "b": 4.407, "c": 7.551}, "sites": [["Tm", "4c", 0.0151, 0.25, 0.2013], ["Pd", "4c", 0.2797, 0.25, 0.9051], ["Ga", "4c", 0.1799, 0.25, 0.5768]], "relaxed_in": "r²SCAN", "starting_structure": "a calculated one from the Materials Project"}, "ground_state": {"method": "r²SCAN", "program": "our DFT code", "energy_above_hull_meV_per_atom": 0, "magnetic_order_without_4f_moments": "none"}, "notes_on_the_results": {"notes": ["The remaining notes are on the crystal's structure and ground state.", "Learned potentials relaxed some other structures of this formula and put them higher, and DFT didn't calculate them, so one may still be lower."]}, "run_times": {"this_property": ["Our DFT code, r²SCAN single point with Bader charges (12 atoms, 400 k-points): 19 s on 16 vCPUs (AMD EPYC)."]}}